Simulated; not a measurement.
{"formula": "La2Co", "space_group": "Pnma", "property": "optical response and colour of a metal", "method": {"name": "r²SCAN", "program": "dft", "known_error": "In our tests on 21 metals, its reflectance near 633 nm missed the measured one by 4 percentage points in the median, but by 19 to 28 in copper, TiN and AuAl₂, and in an earlier test by 38 in VN."}, "notes": ["The spectrum is that of independent particles, without local fields or spin–orbit coupling. The free electrons' damping isn't calculated, but taken as 0.1 eV. The transitions between bands are smeared by 0.1 eV, and their lifetimes, which would smooth peaks and dips, are left out.", "A reflectance is a flat surface's at normal incidence, and the colour is that of its mirror reflection in daylight. They and ε are means over polarisations. The film is free-standing and has that mean ε, and the sunlight is AM1.5G. The sphere is far smaller than the wavelength, and a value for a range is a mean over photon energy.", "r²SCAN misplaces the f levels of La, so the transitions from or to them are unreliable.", "The lowest plasmon is taken as the first energy at which ε₁ rises through zero with an ε₂ under 2, or under 5 if that zero is sharp. The strongest peak of energy loss can lie far higher. Over 8 eV ε₁ often grazes zero, so the plasmon can be many eV wide, and another zero could have counted. Its energy hasn't been tested against measurement.", "The remaining notes are on the crystal's structure and ground state.", "r²SCAN puts the magnetic metals Cr, Fe and Co too low in energy beside many of their compounds, so one that has been made can seem unstable, most of all where that element is among its competing phases."], "caution": "The crystal's structure or ground state is in some doubt; see the notes after the results.", "values": {"unscreened_plasma_energy_of_free_electrons_eV": 2.83, "least_unscreened_plasma_energy_over_polarisations_eV": 2.74, "polarisation_of_plasmon_and_onset": "none, as they are those of the mean ε", "lowest_plasmon_eV": 10.31, "interband_onset_eV": null, "reflectance_percent": {"450 nm": 59, "550 nm": 57, "633 nm": 53, "650 nm": 53}, "permittivity_at_633_nm": {"ε1": 6.6, "ε2": 25}, "interband_ε2": {"0.5 eV": 49, "0.75 eV": 30, "1 eV": 29, "1.25 eV": 26, "1.5 eV": 27, "2 eV": 25, "3 eV": 16, "5 eV": 6.2}, "colour_CIELAB": {"L*": 80, "a*": -1, "b*": -2, "C*": 2}, "sunlight_absorbed_by_an_opaque_piece_percent": 44, "daylight_through_a_10_nm_film_percent": 17, "width_of_hyperbolic_range_eV": 0.0, "absorption_of_a_small_sphere_in_water_um2_per_um3": {"400 to 700 nm": 12, "700 to 1350 nm": 4.6}, "mean_interband_ε2_from_800_to_2500_nm": 30}, "structure": {"cell": {"a": 7.034, "b": 5.44, "c": 8.309}, "sites": [["La", "4c", 0.0268, 0.25, 0.1563], ["La", "4c", 0.119, 0.25, 0.6114], ["Co", "4c", 0.2489, 0.25, 0.9539]], "relaxed_in": "r²SCAN", "starting_structure": "a calculated one from the Open Quantum Materials Database"}, "ground_state": {"method": "r²SCAN", "program": "dft", "energy_above_hull_meV_per_atom": 30, "magnetic_order": "none"}, "notes_on_the_results": {"notes": ["The free electrons' plasma energy is 2.83 eV (2.7 along a, 2.8 along b and 2.9 along c). The mean ε₁ first rises through zero at 0.69 eV, but with an ε₂ of 34 that is too damped to count as a plasmon. The lowest zero that is sharp, or has little loss, is the plasmon at 10.31 eV.", "The mean ε₂ of the transitions between bands is already over 1 at 0.3 eV, the lowest energy that is looked at, so no onset is given. A clear window, in which it stays under 1 just above the plasmon, is looked for only where the plasmon lies under 5 eV.", "At 633 nm, depending on the polarisation, it reflects 56% along a, 50% along b and 54% along c, a contrast of 6 points.", "The absorption of a small sphere of it in water has no strong, clear peak between 0.5 and 5 eV, but rises to 86 μm² per μm³ by 5 eV. The sphere's plasmon needs ε₁ near −3.5 and a small ε₂.", "From 0.39 eV to 0.99 eV, ε₁ is negative for one polarisation and positive for another, and that is the widest of several such stretches. But to count as hyperbolic it has to be larger in size than ε₂ in both, and no such range is 0.05 eV wide. Within that stretch it comes nearest at 0.76 eV, where ε is 10 + 39i along a, −8.3 + 25i along b and 10 + 31i along c.", "The remaining notes are on the crystal's structure and ground state.", "Learned potentials relaxed some other structures of this formula and put them higher, and DFT didn't calculate them, so one may still be lower."]}, "run_times": {"this_property": ["r²SCAN single point with independent-particle optics (12 atoms, 200 k-points, 100-point k-mesh for the optics, 284 bands, k·p interpolation between the k-points): 4.4 min on 4 vCPUs (AMD EPYC)."]}}